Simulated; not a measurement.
{"formula": "La4Sb3As", "space_group": "Cmmm", "property": "relaxed structure and formation energy", "method": {"name": "r²SCAN+rVV10", "program": "dft"}, "notes": ["A learned potential took the relaxation's first steps, and DFT finished it. No distortion of lower symmetry was looked for, except any that an order of spins or orbitals brings, so the crystal may be unstable against one.", "The values with spin–orbit coupling rest on a further run, with no atom moved. All the others leave it out.", "The hull is built from a list of measured and predicted phases of these elements, in the same method. Most of those were relaxed by a learned potential and then loosely by DFT, which in a few left the potential's cell as it was.", "A label such as La1 counts that element's sites, in the structure's order.", "The formation energy is relative to double hcp La, rhombohedral Sb and grey As.", "Our list of phases has no other structure of this formula, so none was compared."], "caution": "Some of these results are doubtful; see the notes after them.", "values": {"formation_energy_eV_per_atom": -1.579, "energy_above_hull_meV_per_atom": 20, "cohesive_energy_eV_per_atom": 5.12, "band_gap_eV": 0.0, "states_at_fermi_level_per_eV_per_atom": 0.07, "unenhanced_sommerfeld_coefficient_mJ_per_K2_per_mol_of_atoms": 0.16, "density_g_per_cm3": 6.18, "volume_Å3_per_atom": 33.47, "magnetic_order": "none", "formation_energy_with_spin_orbit_eV_per_atom": -1.584, "band_gap_with_spin_orbit_eV": 0.0, "states_at_fermi_level_with_spin_orbit_per_eV_per_atom": 0.08, "dimensions_of_bonding": 3, "is_polar": false, "nearest_neighbours_Å": {"La–As": 3.16, "La–Sb": 3.22}, "neighbours": {"La1": "2 As at 3.16 Å and 4 Sb (2 at 3.22 and 2 at 3.29 Å)", "La2": "1 As at 3.16 Å and 5 Sb (4 at 3.22 and 1 at 3.29 Å)", "Sb1": "6 La at 3.29 Å [octahedron]", "Sb2": "6 La at 3.22 Å [octahedron]", "As": "6 La at 3.16 Å [AsLa₆ octahedron]"}, "lowest_mixture_of_other_formulas": [{"formula": "LaSb", "space_group": "Fm-3m", "share_of_atoms": 0.75, "formation_energy_eV_per_atom": -1.52, "structure_is_from": "the Materials Project"}, {"formula": "LaAs", "space_group": "Fm-3m", "share_of_atoms": 0.25, "formation_energy_eV_per_atom": -1.834, "structure_is_from": "the Materials Project"}], "energy_above_that_mixture_meV_per_atom": 20}, "structure": {"cell": {"a": 9.124, "b": 12.891, "c": 4.552}, "sites": [["La", "4g", 0.2402, 0, 0], ["La", "4j", 0, 0.2449, 0.5], ["Sb", "2c", 0.5, 0, 0.5], ["Sb", "4e", 0.25, 0.25, 0], ["As", "2d", 0, 0, 0.5]], "relaxed_in": "r²SCAN+rVV10", "before_relaxation": {"source": "a calculated one from the Alexandria database", "space_group": "Cmmm", "cell": {"a": 9.142, "b": 12.91, "c": 4.561}, "sites": [["La", "4g", 0.24, 0, 0], ["La", "4j", 0, 0.2446, 0.5], ["Sb", "2c", 0.5, 0, 0.5], ["Sb", "4e", 0.25, 0.25, 0], ["As", "2d", 0, 0, 0.5]]}}, "notes_on_the_results": {"notes": ["The states at the Fermi level are averaged over about 0.1 eV. Its bands overlap so little that this average may be what gives it most of them, so they and the Sommerfeld coefficient are only rough.", "The relaxed crystal is itself among the listed phases, one from Alexandria.", "No lower state came from starting with parallel spins.", "It has no gap, as the valence and conduction bands overlap, by at least 0.19 eV.", "With spin–orbit coupling it has no gap, as the valence and conduction bands overlap by at least 0.35 eV. Without it there is none, as they overlap by at least 0.19 eV. The two overlaps come from different k-points, so a change in them needn't all be the coupling's.", "Its bands, in r²SCAN+rVV10, touch or overlap only slightly, and that functional can close a real gap."], "on_the_method": {"known_error": "On compounds with a large volume per atom in our tests, it missed measured formation enthalpies by 0.06 eV per atom and volumes by 1.7% on average. Its competing phases and elements may have used any of our builds. Put on one zero, their energies agreed within 0.13 meV per atom in nine of ten, but about one magnetic run in fifty ended in another state."}}, "run_times": {"relaxation_and_ground_state": ["The learned potential PET-MAD, first guess at the structure, which DFT may not use (8 atoms): 10 s on 4 vCPUs (AMD EPYC).", "r²SCAN+rVV10 single point, 4 runs (8 atoms): from 10 s (32 k-points, spin-polarised) to 16 s (120 k-points, spin-polarised, light settings) on 4 vCPUs (AMD EPYC), summing to 51 s.", "r²SCAN+rVV10 single point (8 atoms, 336 k-points): 9 s on 16 vCPUs (AMD EPYC).", "r²SCAN+rVV10 relaxation (8 atoms, 128 k-points, 4 steps): 10 s on 16 vCPUs (AMD EPYC).", "r²SCAN+rVV10 single point with band energies, 2 runs (8 atoms, 180 k-points): 16 s (bands at 156 k-points) and 22 s (bands at 455 k-points) on 16 vCPUs (AMD EPYC).", "r²SCAN+rVV10 single point with band energies (8 atoms, 180 k-points, bands at 8 k-points): 17 s on 4 vCPUs (AMD EPYC).", "r²SCAN+rVV10 single point with density of states (8 atoms, 105 k-points, 840-point k-mesh for the density of states): 11 s on 16 vCPUs (AMD EPYC).", "r²SCAN+rVV10+SOC single point with density of states (8 atoms, 105 k-points, 840-point k-mesh for the density of states): 41 s on 16 vCPUs (AMD EPYC).", "r²SCAN+rVV10+SOC single point with band energies (8 atoms, 105 k-points, bands at 12 k-points): 15 s on 16 vCPUs (AMD EPYC).", "Together these used 38 vCPU-minutes."]}}